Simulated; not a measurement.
{"formula": "BiHgO2Br", "space_group": "P2_1/m", "property": "relaxed structure and formation energy", "method": {"name": "r²SCAN+rVV10", "program": "dft", "known_error": "On layered crystals in our tests, it missed measured formation enthalpies by 0.08 eV per atom and volumes by 1.9% on average. Its competing phases and elements may have used any of our builds. Put on one zero, their energies agreed within 0.13 meV per atom in nine of ten, but about one magnetic run in fifty ended in another state."}, "notes": ["The values with spin–orbit coupling rest on a further run, with no atom moved. All the others leave it out. In our tests on four compounds of Pb, formation energies lay 0.12 eV per atom below measured enthalpies on average without the coupling, and 0.03 below with it.", "The hull is built from a list of measured and predicted phases of these elements, in the same method. Most of those were relaxed by a learned potential and then loosely by DFT, which in a few left the potential's cell as it was.", "Without spin–orbit coupling, which lowers free atoms of Tl, Pb, Bi and Po, the cohesive energy is too high.", "A label such as O1 counts that element's sites, in the structure's order.", "Our list of phases has no other structure of this formula, so none was compared.", "The gap in r²SCAN+rVV10 is typically 20 to 30% too narrow, by our tests."], "structure": {"cell": {"a": 6.448, "b": 4.216, "c": 7.635, "beta": 100.2}, "sites": [["Bi", "2e", 0.1775, 0.25, 0.4057], ["Hg", "2e", 0.1667, 0.25, 0.912], ["O", "2e", 0.9482, 0.25, 0.5844], ["O", "2e", 0.9879, 0.25, 0.1465], ["Br", "2e", 0.5304, 0.25, 0.8001]], "relaxed_in": "r²SCAN+rVV10", "before_relaxation": {"source": "a calculated one, made by putting other elements into a structure from the Materials Project or the Crystallography Open Database and relaxing it with the learned potential PET-OMat", "space_group": "P2_1/m", "cell": {"a": 6.788, "b": 4.342, "c": 7.728, "beta": 97.11}, "sites": [["Bi", "2e", 0.1665, 0.25, 0.4], ["Hg", "2e", 0.172, 0.25, 0.9206], ["O", "2e", 0.9405, 0.25, 0.5795], ["O", "2e", 0.9929, 0.25, 0.1432], ["Br", "2e", 0.4955, 0.25, 0.779]]}}, "values": {"formation_energy_eV_per_atom": -0.942, "energy_above_hull_meV_per_atom": 16, "cohesive_energy_eV_per_atom": 3.04, "band_gap_eV": 1.99, "gap_is_direct": false, "least_direct_gap_eV": 2.37, "density_g_per_cm3": 8.48, "volume_Å3_per_atom": 20.43, "magnetic_order": "none", "formation_energy_with_spin_orbit_eV_per_atom": -0.854, "band_gap_with_spin_orbit_eV": 1.93, "least_direct_gap_with_spin_orbit_eV": 2.32, "dimensions_of_bonding": 2, "is_polar": false, "nearest_neighbours_Å": {"Bi–O": 2.13, "Hg–O": 2.29, "Hg–Br": 2.63}, "neighbours": {"Bi": "4 O (1 at 2.13, 1 at 2.18 and 2 at 2.26 Å) and 3 Br (2 at 3.39 and 1 at 3.44 Å)", "Hg": "4 O (1 at 2.29, 2 at 2.34 and 1 at 2.64 Å) and 3 Br (1 at 2.63 and 2 at 3.40 Å) [1 more Br at 4.04 Å]", "O1": "3 Bi (1 at 2.18 and 2 at 2.26 Å) and 1 Hg at 2.64 Å", "O2": "1 Bi at 2.13 Å and 3 Hg (1 at 2.29 and 2 at 2.34 Å)", "Br": "3 Hg (1 at 2.63 and 2 at 3.40 Å) and 3 Bi (2 at 3.39 and 1 at 3.44 Å)"}, "shortest_distances_of_other_pairs_Å": {"Hg–Hg": 3.45, "Bi–Bi": 3.6, "Bi–Hg": 3.65}, "lowest_mixture_of_other_formulas": [{"formula": "Bi4O5Br2", "space_group": "P2_1", "share_of_atoms": 0.44, "formation_energy_eV_per_atom": -1.345, "structure_is_from": "the Materials Project"}, {"formula": "Hg5O4Br2", "space_group": "Ibam", "share_of_atoms": 0.44, "formation_energy_eV_per_atom": -0.482, "structure_is_from": "the Materials Project"}, {"formula": "BiOBr", "space_group": "P4/nmm", "share_of_atoms": 0.12, "formation_energy_eV_per_atom": -1.293, "structure_is_from": "the Materials Project"}], "energy_above_that_mixture_meV_per_atom": 16}, "notes_on_the_results": {"notes": ["DFT reaches this structure both by itself and after a learned potential has taken the relaxation's first steps. No distortion of lower symmetry was looked for, except any that an order of spins or orbitals brings, so the crystal may be unstable against one.", "Through its 4 O and 3 Br, Bi shares a face with 1 Hg, edges with 6 Bi and 3 Hg, and corners with 6 Hg. Through its 4 O and 3 Br, Hg shares a face with 1 Bi, edges with 3 Bi and 6 Hg, and corners with 6 Bi.", "The strongest bonds, judged by their lengths, form layers, and the shortest contact between those is Bi–Br at 3.39 Å. The longer bonds between the layers would make it count as three-dimensional if all were about 0.1 Å shorter, so calling it layered says little about how firmly the layers hold.", "The formation energy is relative to rhombohedral Bi, solid Hg, O₂ molecules and solid Br₂.", "No moments survive from a start with parallel spins.", "The band gap is indirect, from the zone-boundary point k = (0.5, 0, −0.5) to the zone-boundary point k = (0, 0, 0.5). The least direct gap lies at a point near k = (0.08, 0, −0.52). Here k is in the reciprocal axes of the conventional cell."]}, "run_times": {"relaxation_and_ground_state": ["r²SCAN+rVV10 single point, 3 runs (10 atoms): from 3 s (32 k-points) to 13 s (48 k-points, spin-polarised) on 4 vCPUs, summing to 24 s.", "r²SCAN+rVV10 relaxation, 3 runs (10 atoms): from 9 s (32 k-points, 5 steps) to 18 s (48 k-points, 9 steps) on 4 vCPUs (Intel Xeon 6975P-C), summing to 41 s.", "r²SCAN+rVV10 relaxation (10 atoms, 180 k-points, 2 steps): 3 s on one H100 GPU.", "r²SCAN+rVV10 single point with band energies, 3 runs (10 atoms, 48 k-points): from 5 s (bands at 10 k-points) to 14 s (bands at 39 k-points) on 4 vCPUs (Intel Xeon 6975P-C), summing to 32 s.", "r²SCAN+rVV10+SOC single point with band energies (10 atoms, 32 k-points, bands at 14 k-points): 26 s on 4 vCPUs (Intel Xeon Platinum 8259CL).", "Together these used 8.2 vCPU-minutes and 3 s of an H100."]}}